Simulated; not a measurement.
{"formula": "RbY2CuS4", "space_group": "Cmcm", "property": "electric field gradients and quadrupole couplings", "method": {"name": "r²SCAN", "program": "dft", "known_error": "In our tests on 74 crystals, 83 quadrupole couplings of various elements lay typically 10% from the measured ones, and within 25% four times in five, though small ones can be far off."}, "notes": ["The gradients are for atoms at rest. Vzz is the tensor's principal value of largest size. A coupling is the size of eQVzz/h, for the isotope's tabulated quadrupole moment Q (Stone, IAEA, INDC(NDS)-0833, 2021). A site's number counts its element's sites in the structure's order.", "The remaining notes are on the crystal's structure and ground state.", "r²SCAN puts Cu's and Ag's filled d levels too high, so such a compound's gap is typically 0.6 to 1.1 eV too narrow, and can close."], "values": {"sites": {"Rb": {"Vzz_1e21_V_per_m2": -2.05, "asymmetry": 0.1, "isotope": "87Rb", "quadrupole_coupling_size_MHz": 6.62, "highest_NQR_line_MHz": 3.31}, "Y": {"Vzz_1e21_V_per_m2": 1.19, "asymmetry": 0.16}, "Cu": {"Vzz_1e21_V_per_m2": -2.83, "asymmetry": 0.68, "Vzz_axis": "along a", "isotope": "63Cu", "quadrupole_coupling_size_MHz": 15.1, "highest_NQR_line_MHz": 8.09}, "S1": {"Vzz_1e21_V_per_m2": -2.61, "asymmetry": 0.63, "isotope": "33S", "quadrupole_coupling_size_MHz": 4.38, "highest_NQR_line_MHz": 2.33}, "S2": {"Vzz_1e21_V_per_m2": 4.88, "asymmetry": 0.12, "isotope": "33S", "quadrupole_coupling_size_MHz": 8.19, "highest_NQR_line_MHz": 4.11}, "S3": {"Vzz_1e21_V_per_m2": 3.56, "asymmetry": 0.24, "isotope": "33S", "quadrupole_coupling_size_MHz": 5.98, "highest_NQR_line_MHz": 3.02}}}, "structure": {"cell": {"a": 3.975, "b": 13.706, "c": 13.747}, "sites": [["Rb", "4c", 0, 0.107, 0.25], ["Y", "8f", 0, 0.3656, 0.0618], ["Cu", "4c", 0, 0.8343, 0.25], ["S", "4a", 0, 0, 0], ["S", "4c", 0, 0.424, 0.25], ["S", "8f", 0, 0.2601, 0.6092]], "relaxed_in": "r²SCAN", "starting_structure": "a calculated one from the Materials Cloud three-dimensional crystals database, as copied in the data set Massive Atomic Diversity"}, "ground_state": {"method": "r²SCAN", "program": "dft", "energy_above_hull_meV_per_atom": 0, "magnetic_order": "none"}, "notes_on_the_results": {"notes": ["By Löwdin's projections, Cu's d orbitals hold 9.78 electrons, and dxy + dx²−y² − (dxz + dyz)/2 − dz² is −0.02, with z along the axis of Vzz. These counts move charge from anions to cations, so they compare only between sites with like neighbours, and to about 0.03 electron. A positive imbalance makes Vzz more positive, but uneven p orbitals, which aren't counted, often outweigh it."]}, "run_times": {"this_property": ["r²SCAN single point with electric field gradients (16 atoms, 96 k-points): 18 s on 4 vCPUs (AMD EPYC).", "r²SCAN single point (16 atoms, 96 k-points): 32 s on 4 vCPUs (AMD EPYC).", "Together these used 3.3 vCPU-minutes."]}}